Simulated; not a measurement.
{"film": "amorphous In–Sn oxide (In:Sn = 9:1)", "defect": "one added H", "series": "Added H atoms in amorphous In–Sn oxide (In:Sn = 9:1), from site to site", "method": "Plane-wave PAW DFT in our DFT code, at the one k-point (¼, ¼, ¼) and at the film's own fixed lattice. r²SCAN found the structures, with the middle of a smooth cutoff at 330 eV in the searches and then at 540 eV. HSE06, DD-PBE0 and HISS are single points at those structures, at 510 eV. DD-PBE0 has 1/ε∞ = 0.242 of exact exchange, by the film's calculated ε∞, and HISS is a double range-separated hybrid. An even number of electrons was relaxed without spin, and then tested for a lower magnetic state in r²SCAN, but in the hybrids only at saddles with a narrow gap. \"HSE06, relaxed\" is no single point, but has each structure converged again in HSE06. At each charge DFT relaxed starting structures about the site, and for a full shell that stayed there a learned potential proposed more. The lowest form at the site was taken, which needn't be the lowest in the cell. Where hops were searched, it then settled, step by step, into any lower minimum that it reaches with its electrons kept, either over less than 0.2 eV or, if that minimum is no hop away, by a way no higher than its lowest hop. Values are for the settled form unless they say otherwise. H was searched throughout one sphere, of radius 3.5 Å about an O, so its forms lie at different places. At +1 it's a hydroxyl. At −1 it was searched as H⁻ on metal, and separately as a hydroxyl beside two electrons that metals trap within 4.2 Å of the H, and a level takes the lower of those in each method unless it says otherwise. That second search mostly began by drawing two metals together as the O between them made way, or by making room for a lone pair on any Sn, Sb or Ge. It had no learned potential, hops or settling, so how fast its form arises is unknown, and charge 0 wasn't started from it. A formation energy has the Fermi level at the conduction edge, counts O from ½O₂ and H from ½H₂ at rest, and has Kumagai and Oba's correction for a charge's images. A level (q/q′) is the Fermi level at which those charges tie. Levels are counted from the same method's conduction edge in the perfect cell, with its atoms at rest, so a negative one is in the gap and a positive one in the band. That edge is at Γ, from a 2×2×2 mesh. Electrons that spread over more than a quarter of the atoms are the band's, and give no value. Atoms' shares and charges, lengths and harmonic wavenumbers are r²SCAN's. A free energy adds the ideal gas and three modes for each atom that comes or goes, and no other change in the film's vibrations or edges. To see whether the glass itself had relaxed, each full shell's form was undone, with any missing O put back in the best of up to 25 holes. A form one hop away wasn't, and may include such a gain. It's the end of one of the lowest few hops, and others may end lower. A metal counts as bonded to O and to H within 2.65 and 2.45 Å for In and 2.6 and 2.35 Å for Sn. A bond to O is broken or made if it passes that by 0.15 Å on both sides. Coordinates are in Å from the O, the vacant site, the H or the middle of two H.", "film's_making": "The film is modelled by 6 cubic and periodic cells of 153 atoms, with no surface and no hydrogen of their own. They're fully oxidised (In at +3, Sn at +4), so no cation dopes them, and they have no carriers. A learned potential cooled each from a melt, at 30 K/ps from 1,900 to 700 K, at no pressure. Its cations began mixed at random, and cells so small can't show whether they would separate. 6 more of this film's cells were dropped for beginning to crystallise. r²SCAN relaxed the cells to zero pressure, though a cube keeps a shear stress, mostly of 1 to 2 GPa, and aged them: it put a vacancy (neutral, and +2) or a proton at each O, or a hydride beside each metal atom, relaxed, undid that and relaxed again, and kept forms that were over 0.04 eV lower with no O–O or metal–metal bond. A wider search can still find lower ones. A sputtered or ALD film isn't made so, and its structure may differ.", "known_errors": "A random sample of defects was repeated, across some tens of amorphous oxides of In or Sn with various other cations. At the same structures, 34 r²SCAN levels differed in VASP by 0.03 eV, and 70 formation energies by 0.05 (root mean squares; 2 and 4% of the gap). From each method's conduction edge, 136 levels lay on average 0.53 eV higher in r²SCAN than in the RPA with G₀W₀'s edge, and 0.38 higher in HSE06 (20 and 14% of G₀W₀'s gap). DD-PBE0's and HISS's differed from the RPA's by 2 and 4% of it (root mean squares), though their gaps are 19 and 23% wider. None of those was a one-electron level, or that of a hydroxyl's own search. At 16 sites in ten oxides with other cations than In, Ga and Zn, about 50% more starts were added to r²SCAN's search for a hydroxyl at −1. Fourteen kept their energy within 0.05 eV. One came out 0.09 eV higher, and one 0.74 lower, which lowers its level by about a third of r²SCAN's gap. The following tests are of the same methods in amorphous In–Ga–Zn oxides. At 34 sites r²SCAN's search was repeated with twice the effort and another seed. Of their 60 forms, 49 kept their energy within 0.05 eV. Seven came out lower, by up to 0.4 eV (about 30% of r²SCAN's gap), and four higher, by up to 0.75. Forms in five compositions were relaxed again in cells eight times as large, in r²SCAN at the lower cutoff and with no new search. Some bare vacancies then gave their electrons to the band, and fell by 0.4 to 1.5 eV (30% of r²SCAN's gap or more), so the small cell can hold forms that a film wouldn't. They were all three neutral ones whose filled level lay within 0.3 eV of the conduction edge, three of 13 from there to 0.7, and seven of nine at +1 within 0.6, but none of 13 deeper forms. With electrons kept at the defect, 39 levels moved by 0.05 eV (root mean square; 4% of that gap), and 81 formation energies by 0.06, but 20 others, in which more than five atoms move over 0.5 Å, by 0.18 (15%). Those tests were made before the hydroxyl was searched at −1. With about twice the starts its energy stayed within 0.05 eV at 17 of 24 sites, fell at six, by up to 0.3 eV (about 25% of r²SCAN's gap), and rose at one, by 0.4. A site then also starts from the whole cell's other minima, which lowered about one in eight, by a median of 0.3 eV and up to 1.2. Others may be missed by as much. In cells eight times as large, 20 forms with two electrons trapped beside one H were relaxed again too. Five of the nine whose filled level lay over r²SCAN's conduction edge or within 0.3 eV of it gave them to the band, but none of 11 deeper ones. With their electrons kept, their levels moved by 0.05 eV (root mean square; 3% of r²SCAN's gap). With the hydroxyl, 13 r²SCAN levels differed in VASP by 0.02 eV (2% of the gap), and 11 lay on average 0.57 eV over the RPA's, HSE06's 0.36 over, DD-PBE0's 0.04 under and HISS's 0.06 over (19, 12, 1 and 2% of G₀W₀'s gap). The correction for images puts its whole charge at the H, which by a model of two point charges lowers its level by about 0.02 eV.", "lab_check": "Nothing that this method gives for defects in this film has been checked against measurements. Against six measured amorphous oxides with Sn or Mg, HSE06's gaps were on average 31% too narrow, and HISS's and DD-PBE0's 12 and 15% off (root mean squares). What follows is of the same method in oxides of In, Ga and Zn alone. We found no measured thermodynamic level or formation energy of this defect in an amorphous film, so those and their trends with composition are unchecked. r²SCAN and HSE06 make H a shallow donor in crystalline ZnO, In₂O₃ and β-Ga₂O₃, as H or muonium is observed to be, while DD-PBE0 and HISS put its (+1/−1) level 0.3 eV under β-Ga₂O₃'s conduction edge. In dense amorphous InGaZnO₄ each method makes the lowest H⁺ stabler than the lowest H⁻ up to the conduction edge, in all eight cells, and in HSE06 no neutral atom was stable at any of 58 sites, as measured carriers and muons imply. A hydroxyl beside two trapped electrons, which was searched after that check, is stabler than the cell's lowest H⁺ at the edge in one of them in DD-PBE0 and HISS, and in none in r²SCAN or HSE06. With no bar set, H⁻'s filled level there (at the 50 or so sites where it stood out from the valence band) was on average 27% shallower in HSE06 than a measured state that grows with H but may be OH's, and 3 to 6% deeper in HISS and DD-PBE0. Five of hydrogen's harmonic wavenumbers in crystalline ZnO and In₂O₃ were 5.3% from measured ones in r²SCAN (root mean square, with the stretches' anharmonicity taken out), which just misses our bar of 5%. HSE06's gap of amorphous InGaZnO₄ is 21% under measured ones, and DD-PBE0's and HISS's are 8 to 9% over.", "cell": {"atoms": "In54 Sn6 O93", "side_Å": 12.55, "film's_density_g/cm³": 6.94}, "site": "cell 5, site 128, an O that was chosen at random, apart from its cell's others", "cell's_gap_eV": {"r²SCAN": 1.13, "HSE06": 2.03, "DD-PBE0": 2.64, "HISS": 2.96, "HSE06, relaxed": 2.07}, "calculated_static_permittivity_in_the_correction": 17.5, "charges": [{"charge": "+1", "starting_structures": "56, of which 16 went to another place or bonding", "hydrogen_is": "a hydroxyl", "hydrogen": [{"nearest_O_Å": 0.976, "next_O_Å": 2.29, "between_those_O_Å": 3.1, "nearest_O's_metals": "In at 2.24 Å (5 O), Sn at 2.29 Å (6 O), In at 2.47 Å (6 O)", "Bader_charge_e": 0.59}], "from_the_chosen_site_Å": 2.84, "film's_change": {"furthest_move": "In by 0.27 Å"}, "atoms_within_3.5_Å_xyz": "H 0.00 0.00 0.00; O -0.16 -0.56 0.78; O -0.77 0.31 -2.13; O 1.83 1.43 -0.73; In 1.93 -1.16 1.30; Sn -1.42 -2.27 -0.09; O -0.11 2.58 1.17; In -1.17 1.02 2.39; O -0.16 -2.35 -1.71; O 2.35 -1.75 -0.57; O -2.74 0.78 1.02; Sn -2.60 0.92 -1.46; In 0.45 2.14 -2.23; O -2.90 -1.05 -1.01; O 2.40 0.66 2.13; Sn 1.94 2.40 1.21; In 2.72 -0.35 -1.99", "H's_wavenumbers_cm⁻¹": [3583, 886, 822], "formation_energy_eV": {"r²SCAN": -1.26, "HSE06": -1.16, "DD-PBE0": -0.89, "HISS": -0.8, "HSE06, relaxed": -1.11}, "of_which_the_images'_correction_in_r²SCAN_eV": 0.08, "to_add_for_a_free_energy_eV": {"for its H, against 0.05 bar of H₂": {"100 °C": 0.44}}}, {"charge": "0", "searched_without": "any start from the hydroxyl beside trapped electrons, which with one electron may be a form too, and the lowest", "starting_structures": "2, of which 2 gave electrons to the conduction band", "no_form": "r²SCAN found none here, and the hybrids weren't tried."}, {"charge": "−1", "searched_as": "H⁻ on metal", "starting_structures": "45, of which 2 went to another place or bonding and 22 gave electrons to the conduction band", "hydrogen_is": "H on metal", "hydrogen": [{"nearest_O_Å": 2.302, "its_metals": "Sn at 1.72 Å (5 O)", "Bader_charge_e": -0.36}], "from_the_chosen_site_Å": 2.28, "film's_change": {"furthest_move": "O by 0.63 Å", "move_over_0.5_Å": "1 O"}, "atoms_within_3.5_Å_xyz": "H 0.00 0.00 0.00; Sn -1.12 -0.30 -1.27; O 1.29 1.27 1.42; O -1.56 -0.67 1.60; O -0.28 1.56 -1.99; In 0.28 -0.50 2.50; O 1.13 -2.00 1.22; O 0.54 -0.83 -2.41; O -1.47 -2.30 -0.83; In 1.85 0.86 -2.09; O -2.85 0.50 -0.68; O -1.45 2.65 1.12; O 3.22 0.16 -0.57; In -2.87 0.95 1.47; In -0.83 3.19 -0.86; Sn 0.01 -3.45 0.19", "H's_wavenumbers_cm⁻¹": [1884, 838, 600], "highest_filled_Kohn–Sham_level_with_over_8%_on_H,_where_near_or_over_the_valence_edge_eV": {"r²SCAN": -0.42, "HSE06": -1.17, "DD-PBE0": -1.78, "HISS": -1.96, "HSE06, relaxed": -1.23}, "formation_energy_eV": {"r²SCAN": 2.21, "HSE06": 2.06, "DD-PBE0": 1.79, "HISS": 1.61, "HSE06, relaxed": 2.03}, "of_which_the_images'_correction_in_r²SCAN_eV": 0.09, "to_add_for_a_free_energy_eV": {"for its H, against 0.05 bar of H₂": {"100 °C": 0.32, "250 °C": 0.44}}}, {"charge": "−1", "searched_as": "a hydroxyl beside two trapped electrons", "starting_structures": "123, of which 105 gave electrons to the conduction band and 3 went to another place or bonding. The structure given was relaxed from a minimum of another search in this cell", "hydrogen_is": "a hydroxyl", "hydrogen": [{"nearest_O_Å": 0.976, "next_O_Å": 2.28, "between_those_O_Å": 3.11, "nearest_O's_metals": "Sn at 2.28 Å (6 O), In at 2.35 Å (5 O), In at 2.40 Å (6 O)", "Bader_charge_e": 0.58}], "trapped_electrons": {"of_the_highest_filled_level": "In with 4 O has 23% (and gains 0.77 e), In with 5 O has 9% (and gains 0.26 e)", "closest_of_those_metals": "In–In at 2.93 Å, against 3.50 in the perfect film"}, "from_the_chosen_site_Å": 2.86, "film's_change": {"furthest_move": "O by 1.93 Å", "move_over_0.5_Å": "1 O and 1 In", "bonds_broken": "2 In–O", "bonds_made": "3 In–O"}, "atoms_within_3.5_Å_xyz": "H 0.00 0.00 0.00; O -0.14 -0.56 0.79; O -0.77 0.35 -2.12; O 1.82 1.58 -0.69; In 2.14 -1.07 1.07; Sn -1.44 -2.21 -0.10; O 0.03 -2.22 -1.57; In -1.09 0.98 2.36; O -0.10 2.61 1.21; O -2.70 0.84 1.01; Sn -2.59 0.98 -1.45; In 0.50 2.15 -2.25; O 2.33 0.71 2.11; O -2.91 -0.99 -1.01; In 2.75 -0.60 -1.76; Sn 1.97 2.49 1.23", "H's_wavenumbers_cm⁻¹": [3584, 865, 852], "trapped_electrons'_Kohn–Sham_level_eV": {"r²SCAN": 0.15, "HSE06": -0.29, "DD-PBE0": -0.87, "HISS": -0.75, "HSE06, relaxed": -0.51}, "formation_energy_eV": {"r²SCAN": 1.79, "HSE06": 1.64, "DD-PBE0": 1.37, "HISS": 1.43, "HSE06, relaxed": 1.59}, "of_which_the_images'_correction_in_r²SCAN_eV": 0.08, "to_add_for_a_free_energy_eV": {"for its H, against 0.05 bar of H₂": {"100 °C": 0.45}}, "relaxed_at_+1,_in_r²SCAN_at_the_lower_cutoff": {"over_the_form_given_at_+1_eV": 0.0, "film's_furthest_atom_from_its_first_place_Å": 0.27}}], "level_(+1/−1)_from_the_conduction_edge_eV": {"r²SCAN": 1.53, "HSE06": 1.4, "DD-PBE0": 1.13, "HISS": 1.11, "HSE06, relaxed": 1.35}, "that_level_with_each_form_at_−1_eV": {"searched as H⁻ on metal": {"r²SCAN": 1.73, "HSE06": 1.61, "DD-PBE0": 1.34, "HISS": 1.2, "HSE06, relaxed": 1.57}, "searched as a hydroxyl beside two trapped electrons": {"r²SCAN": 1.53, "HSE06": 1.4, "DD-PBE0": 1.13, "HISS": 1.11, "HSE06, relaxed": 1.35}}, "stable_charge_at_the_conduction_edge,_before_any_hop": {"r²SCAN": "+1", "HSE06": "+1", "DD-PBE0": "+1", "HISS": "+1", "HSE06, relaxed": "+1"}, "those_methods_agree_on_it": true, "notes": ["In the second form at −1, in r²SCAN and HSE06, the highest filled level lies over the conduction edge or within 0.3 eV of it, so in a larger cell the band may take its electrons."], "note_on_the_runs": "A run of rough relaxations has up to four, with the time of all and the steps of the longest.", "run_times": ["rough r²SCAN relaxations of a search, in our DFT code, 66 runs (153 to 154 atoms): 68 to 1,897 s each on 4 vCPUs (AMD EPYC, Intel Xeon).", "relaxations with a learned potential, and not DFT, 2 runs (154 atoms): 6 s each on one shared H100.", "r²SCAN relaxation and single point, in our DFT code, 4 runs (153 to 154 atoms): 141 to 273 s each on 8 vCPUs (AMD EPYC, Intel Xeon).", "single points in HSE06, DD-PBE0, HISS, with the search for lower states, in our DFT code (154 atoms): 757 s on 16 vCPUs (AMD EPYC).", "HSE06 relaxation and single point, in our DFT code, 4 runs (153 to 154 atoms): 21 to 28 s each on one H100.", "r²SCAN force constants by finite differences, in our DFT code, 3 runs (154 atoms): 254 to 875 s each on 8 vCPUs (AMD EPYC, Intel Xeon).", "single points in HSE06, DD-PBE0, HISS, with the search for lower states, in our DFT code, 3 runs (153 to 154 atoms): 36 to 47 s each on one H100.", "the molecule H₂ in each method, in our DFT code (2 atoms): 97 s on 8 vCPUs (AMD EPYC).", "single points in r²SCAN, HSE06, DD-PBE0, HISS, with the search for lower states, in our DFT code (153 atoms): 2,232 s on 32 vCPUs (AMD EPYC).", "single points in HSE06, with the search for lower states, in our DFT code (153 atoms): 894 s on 32 vCPUs (AMD EPYC)."]}